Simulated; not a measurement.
{"formula": "Cd3ZnSe4", "space_group": "P-43m", "property": "piezoelectric response", "method": {"name": "r²SCAN+rVV10, from the Berry phases and stresses of strained cells, the Born charges and the vibrations at Γ, at 0 K, with the response to a field in r²SCAN", "program": "dft", "known_error": "In our tests of r²SCAN on three crystals like wurtzite, d₃₃ was 2 to 20% from the measured one, and a soft crystal's coefficients, or those whose electrons' and atoms' parts largely cancel, can be much further off."}, "notes": ["The coefficients are the independent ones of one domain, in Voigt's notation, with x along a and y in the plane of a and b. e is for a held strain, and d for a free crystal.", "The remaining notes are on the crystal's structure and ground state.", "The gap in r²SCAN+rVV10 is typically 20 to 30% too narrow, by our tests."], "caution": "Some of these results are doubtful; see the notes after them.", "values": {"largest_longitudinal_e_C_per_m2": 0.22, "largest_longitudinal_d_pC_per_N": 4.3, "largest_shear_d_pC_per_N": 7.5, "size_of_hydrostatic_d_pC_per_N": 0.0, "largest_longitudinal_g_mV_m_per_N": 49.0, "largest_thickness_coupling_k2_percent": 0.6, "largest_shear_thickness_coupling_k2_percent": 1.6, "largest_clamped_film_e31f_C_per_m2": 0.21, "largest_harvesting_figure_GPa": 0.5, "e_C_per_m2": {"e14": 0.19}, "d_pC_per_N": {"d14": 7.5}, "elastic_constants_GPa": {"C11": 70.4, "C12": 50.7, "C44": 24.9}}, "structure": {"cell": {"a": 5.984}, "sites": [["Cd", "3c", 0, 0.5, 0.5], ["Zn", "1a", 0, 0, 0], ["Se", "4e", 0.2375, 0.2375, 0.2375]], "relaxed_in": "r²SCAN+rVV10", "starting_structure": "a calculated one from the Materials Project"}, "ground_state": {"method": "r²SCAN+rVV10", "program": "dft", "energy_above_hull_meV_per_atom": 9, "magnetic_order": "none"}, "notes_on_the_results": {"notes": ["The longitudinal e is largest in size along [111], at +0.22 C/m². Of that, −0.76 comes from the electrons with the atoms held, and +0.98 from the atoms' shifts, to which the vibration at 174 cm⁻¹ (62% Se and 33% Cd, by kinetic energy) gives +0.69.", "A plate's most nearly longitudinal thickness vibration has a coupling k² of up to 0.6%, with the plate's normal along [111]. Along it, the static permittivity with the cell held is 9.9, and the stiffness against stretching is 90 GPa. A shear thickness vibration's k² is up to 1.6%, with the normal along [110].", "In a film that its substrate holds in the plane, the transverse coefficient e₃₁,f, which is the charge on its faces for a stretch in the plane, is up to 0.21 C/m² in size, with the film's normal along [111]. The harvesting figure e₃₁,f²/ε is up to 0.5 GPa, with the normal along [111], where the film's relative permittivity is 9.9.", "In size, the largest longitudinal d is 4.3 pC/N, along [111]. The largest voltage coefficient g of a plate with electrodes on its faces, which is d over the free crystal's permittivity, both along its normal, is 49.0 mV m/N, along [111]. The largest shear coefficient of any cut is 7.5 pC/N in size, with the field along [001], and the shear in the plane normal to the field. The crystal isn't polar, so an equal pressure on all sides gives no polarisation.", "The electrons' and the atoms' parts largely cancel, so e and the figures that follow from it are rough."]}, "run_times": {"this_property": ["r²SCAN+rVV10 finite-difference Γ-point phonons with their ground state (8 atoms, 108 k-points): 53 s on 16 vCPUs (AMD EPYC).", "r²SCAN DFPT permittivity and Born charges with their ground state (8 atoms, 108 k-points, 384-point k-mesh for the field's response in a reduced basis): 5.2 min on 4 vCPUs (AMD EPYC).", "r²SCAN DFPT permittivity and Born charges with their ground state (8 atoms, 500 k-points, 1,152-point k-mesh for the field's response in a reduced basis): 7.0 min on 16 vCPUs (Intel Xeon).", "r²SCAN+rVV10 single point with Berry-phase polarisation, 3 runs (8 atoms, 6×6×6 k-mesh): 36 to 73 s each on 4 vCPUs (AMD EPYC), summing to 2.9 min.", "Together these used 2.6 vCPU-hours."]}}